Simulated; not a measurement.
{"formula": "YTiSi", "space_group": "Pnma", "property": "a calculation that gave no result", "of": {"calculation": "magnetocrystalline anisotropy", "settings": {"functional": "r2SCAN", "self-consistent": false}}, "method": {"name": "magnetocrystalline anisotropy, for the crystal as relaxed in r²SCAN", "program": "dft"}, "notes": ["The remaining notes are on the crystal's structure and ground state.", "r²SCAN can give a metal moments that are too large, or that the real one lacks, and can choose the wrong order."], "caution": "The crystal's structure or ground state is in some doubt; see the notes after the results.", "structure": {"cell": {"a": 7.217, "b": 3.976, "c": 8.635}, "sites": [["Y", "4c", 0.0404, 0.25, 0.1686], ["Ti", "4c", 0.1249, 0.25, 0.551], ["Si", "4c", 0.2652, 0.25, 0.8629]], "relaxed_in": "r²SCAN", "starting_structure": "a calculated one from the Open Quantum Materials Database"}, "ground_state": {"method": "r²SCAN", "program": "dft", "energy_above_hull_meV_per_atom": 50, "magnetic_order": "ferromagnetic"}, "notes_on_the_results": {"notes": ["The anisotropy is not settled, since the spins' response to spin–orbit coupling could not be solved.", "The remaining notes are on the crystal's structure and ground state.", "The crystal lies 50 meV per atom above another structure of this formula, one from the Materials Project in space group P4/nmm."]}, "run_times": {"this_calculation": ["r²SCAN single point with force-theorem magnetic anisotropy, stopped by an error (12 atoms, 250 k-points, spin-polarised): 88 s on 16 vCPUs (Intel Xeon)."]}}